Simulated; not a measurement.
{"formula": "Nb5Si3", "space_group": "P6_3/mcm", "property": "surface energy and work function", "of": {"face": "(1 0 -1 0)", "termination": "Si, with Nb at 0.39 Å beneath it as cut"}, "method": {"name": "r²SCAN on a slab", "program": "dft", "known_error": "In our r²SCAN tests, work functions were 0.2 eV too low on average and up to 0.7 (37 faces of 16 crystals), and five elements' mean surface energies within 21% of measurement; compounds' are untested."}, "notes": ["The surface stress is rough: in our test on one face of a metal, it went from 0.8 to 1.9 N/m with the mesh and the thickness.", "The cut breaks 30.2 Nb–Si (2.67 to 2.69 Å) and 20.2 Nb–Nb (3.17 Å) bonds per nm², for the two new faces together.", "The slab is bare and stoichiometric. A learned potential (PET-OMat) chose its cut and starting positions, from which r²SCAN relaxed it. A reconstruction may have been missed, and no other thickness was tried.", "The remaining notes are on the crystal's structure and ground state.", "A real form can lie above another if it is made at high pressure or temperature. DFT can also misrank two forms, as r²SCAN puts rutile above anatase, and hcp Co above bcc."], "values": {"surface_energy_J_per_m2": 2.31, "work_function_eV": 4.67, "tensile_surface_stress_averaged_over_directions_N_per_m": 5.2, "outer_atoms_move_out_from_slab_middle_A": {"Si": -0.02}}, "structure": {"cell": {"a": 7.557, "c": 5.25}, "sites": [["Nb", "4d", "1/3", "2/3", 0], ["Nb", "6g", 0.2506, 0, 0.25], ["Si", "6g", 0.607, 0, 0.25]], "relaxed_in": "r²SCAN", "starting_structure": "a calculated one from the Materials Project", "slab": {"atoms": 32, "thickness_A": 13.1, "surface_cell": {"a": 5.25, "b": 7.56, "gamma": 90.0}}}, "ground_state": {"method": "r²SCAN", "program": "dft", "energy_above_hull_meV_per_atom": 107, "magnetic_order": "none"}, "notes_on_the_results": {"notes": ["The remaining notes are on the crystal's structure and ground state.", "The crystal lies 107 meV per atom above another structure of this formula, a measured one (COD 1528784) in space group I4/mcm."]}, "run_times": {"this_property": ["The learned potential PET-OMat, first guess at the structure, which DFT may not use (16 atoms): 8 s on 4 vCPUs (Intel Xeon).", "The learned potential PET-OMat, screening and relaxations of candidate slabs, 4 runs (at most 112 atoms): from 49 s (1 face) to 2.9 min (11 faces) on 16 vCPUs (Intel Xeon), summing to 5.9 min.", "r²SCAN relaxation in a fixed cell, 3 runs (cell with vacuum): from 4 s (32 atoms, 25 k-points, 5 steps) to 5 s (48 atoms, 20 k-points, 9 steps) on one H100 GPU, summing to 14 s.", "r²SCAN relaxation in a fixed cell, 2 runs (cell with vacuum, 6 steps): 35 s (32 atoms, 35 k-points) and 2.0 min (48 atoms, 20 k-points) on 16 vCPUs (AMD EPYC).", "r²SCAN single point, 3 runs: from 26 s (16 atoms, 832 k-points) to 3.2 min (16 atoms, 768 k-points) on 4 vCPUs (Intel Xeon), summing to 4.7 min.", "r²SCAN single point, 5 runs: from 30 s (32 atoms, 88 k-points, cell with vacuum) to 1.9 min (48 atoms, 48 k-points, cell with vacuum) on 16 vCPUs, summing to 6.1 min.", "r²SCAN single point (32 atoms, 520 k-points): 4 s on one H100 GPU.", "Together these used 4.2 vCPU-hours and 18 s of an H100.", "These runs were for 5 cuts of its faces together."]}}